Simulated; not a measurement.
{"formula": "TeS2", "space_group": "R-3m", "property": "phonon spectrum", "method": {"name": "harmonic phonons by finite displacements in r²SCAN+rVV10", "program": "Our DFT code for the forces and phonopy 4.13 for the interpolation, with our own scripts for the force constants and sums", "known_error": "In our tests of r²SCAN, 11 of 136 crystals with a measured structure had an imaginary mode, and in 7 crystals whose lowest mode was at 20i to 73i cm⁻¹, VASP's lay within 9 cm⁻¹ of it."}, "notes": ["The force constants are from frozen waves at 8 distinct wavevectors, on a superlattice that is at least 14 Å across.", "The LO–TO splitting is from Born charges and ε∞ found by perturbation theory in our DFT code with r²SCAN.", "The optical frequencies at Γ are without the shift of the longitudinal modes.", "The zone's boundary is listed only where a wave doubles the cell.", "The dispersion's lines are in the reciprocal axes of the conventional cell, and run from Γ up to the wave that doubles the primitive cell. A point with * is interpolated, which is least sure for the lowest branches, and can make a real mode imaginary. At ζ = 0 the longitudinal modes have their shift for that direction. A mode with * that lies below the lowest calculated one may be the interpolation's own error.", "A negative frequency is an imaginary one.", "Wavevectors q are in the reciprocal axes of the conventional cell.", "The values leave out spin–orbit coupling."], "caution": "Some of these results are doubtful; see the notes after them.", "values": {"has_imaginary_modes": true, "most_imaginary_frequency_cm-1": -101, "most_imaginary_at": "q = (1/4, 1/4, 3/2)", "highest_frequency_cm-1": 306, "optical_frequencies_at_gamma_cm-1": [43, 43, 235, 235, 272, 296], "highest_longitudinal_frequency_at_gamma_cm-1": 301, "frequencies_at_zone_boundary_cm-1": {"q = (1/2, 0, 1/2)": [-89, -63, 81, 96, 150, 215, 223, 250, 259], "q = (0, 1/2, 1)": [-76, -65, 70, 101, 153, 211, 216, 253, 266], "q = (0, 0, 3/2)": [14, 14, 38, 38, 49, 233, 233, 266, 306]}, "dispersion_cm-1": {"(ζ, 0, 0)": {"ζ = 0": [0, 0, 0, 43, 235, 235, 268, 272, 296], "ζ = 3/8*": [-92, 63, 68, 85, 136, 221, 228, 252, 270], "ζ = 3/4": [-59, 40, 74, 105, 168, 220, 246, 258, 272], "ζ = 9/8*": [-13, 41, 60, 71, 199, 224, 224, 264, 295], "ζ = 3/2": [-76, -65, 70, 101, 153, 211, 216, 253, 266]}, "(ζ, ζ, 0)": {"ζ = 0": [0, 0, 0, 43, 235, 235, 268, 272, 296], "ζ = 1/6*": [-60, 54, 108, 110, 165, 193, 251, 256, 262], "ζ = 1/4": [-100, 66, 119, 139, 151, 199, 234, 242, 246], "ζ = 1/3*": [-123, 65, 137, 138, 174, 189, 230, 231, 252], "ζ = 1/2": [-76, -65, 70, 101, 153, 211, 216, 253, 266]}, "(0, 0, ζ)": {"ζ = 0": [0, 0, 0, 43, 43, 235, 235, 272, 301], "ζ = 3/8*": [-15, -15, 20, 36, 36, 236, 236, 271, 302], "ζ = 5/8*": [-21, -21, 28, 28, 31, 237, 237, 270, 303], "ζ = 3/4*": [-20, -20, 25, 25, 36, 237, 237, 269, 304], "ζ = 9/8*": [14, 14, 26, 26, 46, 235, 235, 267, 306], "ζ = 3/2": [14, 14, 38, 38, 49, 233, 233, 266, 306]}}, "density_of_states": {"bin_width_cm-1": 20, "percent_of_modes": [1, 2, 6, 8, 6, 7, 6, 6, 2, 3, 9, 9, 16, 7, 2, 0], "percent_imaginary": 11.6}, "mean_frequency_cm-1": null, "zero_point_energy_meV_per_atom": null, "vibrational_entropy_J_per_K_mol_atoms": null, "isochoric_heat_capacity_J_per_K_mol_atoms": null}, "structure": {"cell": {"a": 3.794, "c": 18.003}, "sites": [["Te", "3a", 0, 0, 0], ["S", "6c", 0, 0, 0.2475]], "relaxed_in": "r²SCAN+rVV10", "starting_structure": "a calculated one from the Open Quantum Materials Database"}, "ground_state": {"method": "r²SCAN+rVV10", "program": "our DFT code", "energy_above_hull_meV_per_atom": 89, "magnetic_order": "none"}, "notes_on_the_results": {"notes": ["There are imaginary modes at 6 of the 8 wavevectors that were calculated. The lowest calculated mode is 101i cm⁻¹ at q = (1/4, 1/4, 3/2). It has 70% of its kinetic energy on S and 30% on Te, and moves the atoms mostly perpendicular to c. S moves furthest. So the crystal would distort at 0 K, unless zero-point motion prevents it. Heat can make such a structure stable, which harmonic phonons can't show.", "The sums over the modes don't count as values, since they need every mode to be real. With every imaginary mode, which is 11.6% of all, taken as a real one of the same size, the sums over the zone give a mean frequency of 160 cm⁻¹, a zero-point energy of 29.7 meV per atom, and at 298 K an entropy of 36.7 and a heat capacity of 23.5 J/(K·mol of atoms).", "The remaining notes are on the crystal's structure and ground state.", "Another structure of this formula, one built by analogy with a form of TeSe₂, in space group C2, whose strongest bonds, judged by their lengths, form chains, lies 37 meV per atom below the crystal.", "In r²SCAN+rVV10, a gap as narrow as this crystal's is often half the real one, or less."]}, "run_times": {"this_property": ["Our DFT code, r²SCAN+rVV10 single point, 5 runs (3 atoms, 864 k-points): 9 to 23 s each on 4 vCPUs (Intel Xeon), summing to 99 s.", "Our DFT code, r²SCAN+rVV10 single point, 23 runs: from 9 s (6 atoms, 432 k-points) to 28 s (12 atoms, 216 k-points) on 16 vCPUs (AMD EPYC), summing to 5.8 min.", "Our DFT code, r²SCAN DFPT permittivity and Born charges with their ground state (3 atoms, 500 k-points, further k-points of its own for the field's response): 43 s on 4 vCPUs (AMD EPYC).", "phonopy, phonon spectrum and thermal properties from given force constants (3 atoms): 2 s on 4 vCPUs (AMD EPYC).", "phonopy, phonon density of states from given force constants (3 atoms): 2 s on 4 vCPUs (AMD EPYC).", "phonopy, phonon dispersion from given force constants (3 atoms): 2 s on 4 vCPUs (AMD EPYC).", "Together these used 1.7 vCPU-hours."]}}